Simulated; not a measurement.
{"formula": "Ho5S7", "space_group": "C2/m", "property": "vacancy", "of": {"defect": "Ho vacancy", "site": ["Ho", "4i", 0.1117, 0, 0.4214], "charge": 0}, "method": {"name": "r²SCAN supercell, relaxed in a fixed cell", "program": "our DFT code", "known_error": "In 25 pure metals the vacancy's energy was 0.3 eV from the measured one on average and up to 1.1 eV off; no alloy or metallic compound was checked, and of magnetic compounds only two oxides, whose O vacancies were 0.3 and 0.9 eV too high."}, "notes": ["It is in a supercell of 60 atoms that repeats every 11.4 Å.", "Its cell was run without spin, so no moment was looked for.", "The 4f electrons of Ho are held in the core, so their moments are left out, and their number can't change beside a vacancy.", "In the compound the chemical potential of Ho is at most its element's, and wherever it is lower, the vacancy costs less by as much.", "An element's sites are numbered in the order in which the structure lists them.", "The remaining notes are on the crystal's structure and ground state.", "Ho is calculated as trivalent, with its 4f electrons held in the core, so their moment and levels are left out. Its PAW file is pslibrary's, regenerated with an added f projector that was set by agreement with VASP."], "values": {"formation_energy_with_its_atom_put_in_its_element_eV": 2.91, "the_same_with_no_atom_moved_eV": 3.78, "element_as": "hcp Ho (space group P6_3/mmc; taken without spin, though weak 5d moments would lower that metal by about 20 meV per atom in r²SCAN with 4f frozen)", "change_of_net_moment_without_4f_moments_muB": null}, "structure": {"cell": {"a": 12.746, "b": 3.776, "c": 11.529, "beta": 104.6}, "sites": [["Ho", "2a", 0, 0, 0], ["Ho", "4i", 0.1117, 0, 0.4214], ["Ho", "4i", 0.2999, 0, 0.1876], ["S", "2d", 0, 0.5, 0.5], ["S", "4i", 0.0416, 0, 0.7851], ["S", "4i", 0.2592, 0, 0.6471], ["S", "4i", 0.3411, 0, 0.9486]], "relaxed_in": "r²SCAN", "starting_structure": "a calculated one from the Materials Project"}, "ground_state": {"method": "r²SCAN", "program": "our DFT code", "energy_above_hull_meV_per_atom": 3, "magnetic_order_without_4f_moments": "none"}, "notes_on_the_results": {"notes": ["Of the sites that DFT relaxed, the cheapest is Ho2.", "Relaxing moves the nearest atoms: 6 S by between 0.02 Å inwards and 0.15 Å outwards.", "A learned potential (PET-OMat) gave DFT its first guesses, and found no other low minimum by pushing the atoms around this vacancy. Also relaxed: Ho1, 0.35 eV higher (its largest move is Ho's 0.20 Å); Ho3, 0.36 eV higher (its largest move is S's 0.22 Å). That comparison is only on the relaxation's coarser k-points."]}, "run_times": {"this_property": ["The learned potential PET-OMat, relaxations of a supercell with a vacancy (59 atoms, 3 defect positions): 39 s on 16 vCPUs (Intel Xeon).", "Our DFT code, r²SCAN relaxation in a fixed cell, 4 runs (16 k-points): from 25 s to 51 s (both of those: 59 atoms, 5 steps) on 16 vCPUs (AMD EPYC), summing to 2.9 min.", "Our DFT code, r²SCAN single point, 5 runs: from 15 s (12 atoms, 625 k-points) to 2.4 min (59 atoms, 5×5×5 k-mesh) on 16 vCPUs (AMD EPYC), summing to 3.8 min.", "Our DFT code, r²SCAN single point (12 atoms, 80 k-points): 13 s on 4 vCPUs (AMD EPYC).", "Together these used 2.0 vCPU-hours.", "Its runs, timed or not, include those on the perfect crystal, but not any shared ones behind its element's energy."]}}